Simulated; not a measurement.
{"formula": "Ba3BiAs", "space_group": "P2_1/c", "property": "Bader charges", "method": {"name": "r²SCAN+rVV10, with Bader's analysis of the density", "program": "our DFT code", "known_error": "In our tests on over 100 crystals, our DFT code's and VASP's mean charges of an element differed by 0.01 e in the median, and by about 0.3 e at most, in perchlorates, where our DFT code's match a calculation with all the electrons."}, "notes": ["A Bader charge is not an oxidation state: in a salt it's usually smaller, and in an alloy it also counts how the atoms share the space.", "Our own script averages the atoms' charges, and gives any maximum of the density on a bond between two like atoms of a non-metal or metalloid to those atoms.", "The values leave out spin–orbit coupling."], "caution": "The crystal's structure or ground state is in some doubt; see the notes after the results.", "structure": {"cell": {"a": 9.82, "b": 9.118, "c": 9.436, "beta": 100.56}, "sites": [["Ba", "4e", 0.0471, -0.0019, 0.2195], ["Ba", "4e", 0.2622, 0.6112, 0.0801], ["Ba", "4e", 0.3715, 0.2076, 0.9773], ["Bi", "4e", 0.4066, 0.5647, 0.7623], ["As", "4e", 0.0643, 0.2153, 0.5178]], "relaxed_in": "r²SCAN+rVV10", "starting_structure": "a calculated one from the Alexandria database"}, "values": {"mean_charges_e": {"Ba": 1.24, "Bi": -1.83, "As": -1.88}, "mean_basin_volumes_Å3": {"Ba": 32.7, "Bi": 61.7, "As": 47.7}}, "ground_state": {"method": "r²SCAN+rVV10", "program": "our DFT code", "energy_above_hull_meV_per_atom": 36, "magnetic_order": "none"}, "notes_on_the_results": {"notes": ["The remaining notes are on the crystal's structure and ground state.", "The crystal lies 36 meV per atom above another structure of this formula, one from our own calculations in space group Pnma.", "Spin–orbit coupling narrows the gap in r²SCAN+rVV10 little, if at all. In our tests on such compounds of Pb, Bi or Po, that gap was typically 20 to 30% narrower than HSE06's, which may itself be too wide."]}, "run_times": {"this_property": ["Our DFT code, r²SCAN+rVV10 single point with Bader charges (20 atoms, 54 k-points): 32 s on 16 vCPUs (AMD EPYC)."]}}